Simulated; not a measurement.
{"formula": "MoNiPt", "space_group": "Imm2", "property": "optical response and colour of a metal", "method": {"name": "r²SCAN", "program": "dft", "known_error": "In our tests on 21 metals, its reflectance near 633 nm missed the measured one by 4 percentage points in the median, but by 19 to 28 in copper, TiN and AuAl₂, and in an earlier test by 38 in VN."}, "notes": ["The spectrum is that of independent particles, without local fields or spin–orbit coupling. The free electrons' damping isn't calculated, but taken as 0.1 eV. The transitions between bands are smeared by 0.1 eV, and their lifetimes, which would smooth peaks and dips, are left out.", "A reflectance is a flat surface's at normal incidence, and the colour is that of its mirror reflection in daylight. They and ε are means over polarisations. The film is free-standing and has that mean ε, and the sunlight is AM1.5G. The sphere is far smaller than the wavelength, and a value for a range is a mean over photon energy. The dip is the lowest clear local minimum from 390 to 750 nm, and its place is only rough.", "The lowest plasmon is taken as the first energy at which ε₁ rises through zero with an ε₂ under 2, or under 5 if that zero is sharp. The strongest peak of energy loss can lie far higher. Over 8 eV ε₁ often grazes zero, so the plasmon can be many eV wide, and another zero could have counted. Its energy hasn't been tested against measurement."], "values": {"unscreened_plasma_energy_of_free_electrons_eV": 5.33, "least_unscreened_plasma_energy_over_polarisations_eV": 3.83, "polarisation_of_plasmon_and_onset": "along a", "lowest_plasmon_eV": 12.66, "interband_onset_eV": null, "reflectance_percent": {"450 nm": 65, "550 nm": 62, "633 nm": 62, "650 nm": 62}, "permittivity_at_633_nm": {"ε1": 2.7, "ε2": 36}, "dip_in_reflectance": {"wavelength_nm": 600, "reflectance_percent": 61}, "interband_ε2": {"0.5 eV": 59, "0.75 eV": 53, "1 eV": 50, "1.25 eV": 39, "1.5 eV": 39, "2 eV": 36, "3 eV": 30, "5 eV": 8.7}, "colour_CIELAB": {"L*": 83, "a*": 1, "b*": -2, "C*": 2}, "sunlight_absorbed_by_an_opaque_piece_percent": 35, "daylight_through_a_10_nm_film_percent": 11, "width_of_hyperbolic_range_eV": 0.0, "absorption_of_a_small_sphere_in_water_um2_per_um3": {"400 to 700 nm": 7.4, "700 to 1350 nm": 3.1}, "mean_interband_ε2_from_800_to_2500_nm": 47}, "structure": {"cell": {"a": 2.709, "b": 3.772, "c": 8.024}, "sites": [["Mo", "2a", 0, 0, 0], ["Ni", "2a", 0, 0, 0.3421], ["Pt", "2a", 0, 0, 0.6735]], "relaxed_in": "r²SCAN", "starting_structure": "a calculated one from the Alexandria database"}, "ground_state": {"method": "r²SCAN", "program": "dft", "energy_above_hull_meV_per_atom": 10, "magnetic_order": "none"}, "notes_on_the_results": {"notes": ["The free electrons' plasma energy is 5.33 eV (6.9 along a, 4.8 along b and 3.8 along c). The plasmon is given for light polarised along a, where the crystal conducts best. That polarisation's ε₁ first rises through zero at 1.95 eV, but with an ε₂ of 30 that is too damped to count as a plasmon. The lowest zero that is sharp, or has little loss, is the plasmon at 12.66 eV.", "Up to 8 eV, the mean ε₂ of the transitions between bands has a local peak of 60 at 0.5 eV. For light polarised along a, the ε₂ of the transitions between bands is already over 1 at 0.3 eV, the lowest energy that is looked at, so no onset is given. A clear window, in which it stays under 1 just above the plasmon, is looked for only where the plasmon lies under 5 eV.", "At 633 nm, depending on the polarisation, it reflects 60% along a, 63% along b and 63% along c, a contrast of 3 points.", "The absorption of a small sphere of it in water has no strong, clear peak between 0.5 and 5 eV, but rises to 60 μm² per μm³ by 5 eV. The sphere's plasmon needs ε₁ near −3.5 and a small ε₂.", "From 0.50 eV to 1.95 eV, ε₁ is negative for one polarisation and positive for another, and that is the widest of several such stretches. But to count as hyperbolic it has to be larger in size than ε₂ in both, and no such range is 0.05 eV wide. Within that stretch it comes nearest at 0.67 eV, where ε is −55 + 75i along a, −14 + 75i along b and 25 + 32i along c."]}, "run_times": {"this_property": ["r²SCAN single point with independent-particle optics (3 atoms, 1,536 k-points, 29 empty bands, k·p interpolation between the k-points): 24 min on 4 vCPUs (AMD EPYC)."]}}